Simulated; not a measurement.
{"formula": "InTe", "space_group": "C2/m", "property": "refractive index and optical absorption", "method": {"name": "r²SCAN+rVV10 by independent particles, moved to HSE06's gap, without excitons, local fields, phonons or spin–orbit coupling", "program": "dft", "known_error": "In our tests on 54 crystals with direct gaps over 1.2 eV, it missed the refractive index measured below the gap by 3% on average, while Abbe numbers were about a quarter too high, and absorption near the edge was often only half the measured."}, "notes": ["Local fields would lower the index and the absorption most for light polarised perpendicular to its layers. In our tests on four layered semiconductors, that index less the one within the layers was 0.2 to 0.6 too high, so a large birefringence may be half the real one, and a small one many times too small or of the wrong sign. If p, d or f levels of Te form a band edge, spin–orbit coupling mixes them, which can shrink the spread between polarisations.", "The onsets share the error of HSE06's gap. In our tests on 150 semiconductors to which it gave 1 to 4 eV, HSE06 missed the measured gap by 0.3 eV on average, and was up to about 1 eV too narrow in ionic ones.", "Coordinates of k are in the reciprocal axes of the conventional cell.", "The remaining notes are on the crystal's structure and ground state.", "Without spin–orbit coupling, a narrow gap in r²SCAN+rVV10 of a compound of Sb, Te, Hg or Tl can be too wide as well as too narrow."], "caution": "Some of these results are doubtful; see the notes after them.", "values": {"refractive_index_at_long_wavelengths": 3.06, "electronic_permittivity": 9.39, "refractive_index_at_589_nm": 3.66, "refractive_index_at_589_nm_by_polarisation": {"along b": 3.54, "perpendicular to the bc plane": 3.64, "along c": 3.81}, "birefringence_at_long_wavelengths": 0.129, "birefringence_at_589_nm": 0.275, "abbe_number": null, "onset_of_direct_absorption_at_1_per_μm_eV": 1.56, "onset_above_band_gap_eV": 0.17, "onset_of_direct_absorption_at_10_per_μm_eV": 2.34, "direct_absorption_at_589_nm_per_μm": 5.9, "efficiency_of_an_ideal_solar_cell_0.5_μm_thick_by_direct_absorption_percent": 28.0}, "structure": {"cell": {"a": 18.345, "b": 4.315, "c": 10.98, "beta": 101.54}, "sites": [["In", "4i", 0.0669, 0, 0.0871], ["In", "4i", 0.2505, 0, 0.7025], ["In", "4i", 0.3643, 0, 0.5705], ["Te", "4i", 0.0386, 0, 0.3359], ["Te", "4i", 0.3368, 0, 0.949], ["Te", "4i", 0.3519, 0, 0.3095]], "relaxed_in": "r²SCAN+rVV10", "starting_structure": "a calculated one from the Alexandria database"}, "ground_state": {"method": "r²SCAN+rVV10", "program": "dft", "energy_above_hull_meV_per_atom": 6, "magnetic_order": "none"}, "notes_on_the_results": {"notes": ["Every transition is moved up by 0.32 eV, which makes the least direct gap 1.38 eV, as in HSE06. That is also its band gap.", "The transition across r²SCAN+rVV10's least direct gap, at the zone-boundary point k = (1, 0, −0.5), is allowed: its Kane energy 2|p|²/m is 2.31 eV, as a mean over polarisations.", "Some polarisation reaches 1 per μm at 1.40 eV, and at 1.98 eV all of them do, a spread of 0.58 eV. The first polarisation lies at 11° from a and the last along b, 90° apart.", "Up to 8 eV, the mean ε₂, smoothed, has a peak of 14 at 4.0 eV.", "Light of 589 nm lies above the direct gap, so the index there is the real part of a complex one, which we haven't tested and which can change fast with the wavelength. The mean index rises by 0.4184 from 656 to 486 nm, for an Abbe number of 6.4, which doesn't count, since the crystal absorbs at or near those wavelengths.", "Sunlight (AM1.5G) offers 33.6 mA/cm² above the band gap of 1.38 eV, of which a film 500 nm thick on a mirror, with no reflection at its front, absorbs 28.2. With only the radiative loss of a perfect absorber with that gap, a film's efficiency would be 28.0%.", "Spin–orbit coupling, which is left out, narrows the least direct gap by 0.09 eV, and may move the onsets by as much.", "The remaining notes are on the crystal's structure and ground state.", "The crystal lies 6 meV per atom above another structure of this formula, one built by analogy with a form of InSe, in space group R3m."]}, "run_times": {"this_property": ["HSE06 single point with band energies (12 atoms, 60 k-points, bands at 3 k-points): 38 s on 32 vCPUs (AMD EPYC).", "r²SCAN+rVV10 single point with independent-particle optics, 2 runs (12 atoms, 60 k-points): 65 s (1 k-point for the optics, 21 empty bands) and 18 min (73 empty bands) on 4 vCPUs (AMD EPYC).", "Together these used 96 vCPU-minutes."]}}